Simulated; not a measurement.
{"formula": "Pb2Cu(BO3)2", "space_group": "P2_1/c", "property": "Bader charges", "method": {"name": "r²SCAN+U (U = 3 eV on Cu), with Bader's analysis of the density", "program": "our DFT code", "known_error": "In our tests on over 100 crystals, our DFT code's and VASP's mean charges of an element differed by 0.01 e in the median, and by about 0.3 e at most, in perchlorates, where our DFT code's match a calculation with all the electrons."}, "notes": ["A Bader charge is not an oxidation state: in a salt it's usually smaller, and in an alloy it also counts how the atoms share the space.", "Our own script averages the atoms' charges, and gives any maximum of the density on a bond between two like atoms of a non-metal or metalloid to those atoms.", "The values leave out spin–orbit coupling.", "The remaining notes are on the crystal's structure and ground state.", "In our tests on ten oxides and oxychlorides of divalent Cu, the gap in r²SCAN with a U missed measured ones by 0.4 eV on average, and was from 1.0 too narrow to 0.4 too wide.", "r²SCAN+U can choose the wrong magnetic order, or give one to a crystal that really has none.", "Where Cu is beyond divalent, the gap and the moments can be false: r²SCAN with a U gave both to LaCuO₃, whose films are paramagnetic metals (Wang et al., arXiv:2504.07369, 2025)."], "caution": "The crystal's structure or ground state is in some doubt; see the notes after the results.", "structure": {"cell": {"a": 5.656, "b": 8.805, "c": 6.204, "beta": 115.32}, "sites": [["Pb", "4e", 0.3065, 0.1086, 0.6609], ["Cu", "2a", 0, 0, 0], ["B", "4e", 0.2354, 0.7487, 0.8433], ["O", "4e", 0.0095, 0.6812, 0.3206], ["O", "4e", 0.2366, 0.5948, 0.7931], ["O", "4e", 0.4721, 0.6776, 0.4151]], "relaxed_in": "r²SCAN+U (U = 3 eV on Cu)", "starting_structure": "a calculated one from the Materials Project"}, "values": {"mean_charges_e": {"Pb": 1.44, "Cu": 1.21, "B": 2.4, "O": -1.48}, "mean_basin_volumes_Å3": {"Pb": 20.9, "Cu": 11.0, "B": 1.6, "O": 13.9}}, "ground_state": {"method": "r²SCAN+U", "program": "our DFT code", "energy_above_hull_meV_per_atom": 0, "magnetic_order": "ferromagnetic", "kind_of_order_is_decided_in_this_method": false}, "notes_on_the_results": {"notes": ["The remaining notes are on the crystal's structure and ground state.", "The magnetic order is undecided, since the lowest states are too close to rank with confidence.", "The gap depends on the order: in r²SCAN+U and on the same k-points, another state, with opposed spins and no net moment, has a gap that is 0.19 eV wider."]}, "run_times": {"this_property": ["Our DFT code, r²SCAN+U single point with Bader charges (22 atoms, 192 k-points, spin-polarised): 53 s on 16 vCPUs (AMD EPYC)."]}}